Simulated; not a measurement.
{"formula": "C34H31NO2", "space_group": "P1", "property": "Bader charges", "method": {"name": "r²SCAN+rVV10, with Bader's analysis of the density", "program": "our DFT code", "known_error": "In our tests on over 100 crystals, our DFT code's and VASP's mean charges of an element differed by 0.01 e in the median, and by about 0.3 e at most, in perchlorates, where our DFT code's match a calculation with all the electrons."}, "notes": ["Sites are numbered by element in the order of the structure's list, and are given only where an element's atoms differ by 0.05 e or more.", "A Bader charge is not an oxidation state: in a salt it's usually smaller, and in an alloy it also counts how the atoms share the space.", "Our own script averages the atoms' charges, and gives any maximum of the density on a bond between two like atoms of a non-metal or metalloid to those atoms.", "The remaining notes are on the crystal's structure and ground state.", "In a crystal of molecules, the gap in r²SCAN+rVV10 was typically 35 to 45% narrower than by G₀W₀ in our tests."], "structure": {"cell": {"a": 5.777, "b": 9.211, "c": 11.716, "alpha": 102.93, "beta": 92.52, "gamma": 99.7}, "sites": [["C", "1a", 0, 0, 0], ["C", "1a", -0.0093, 0.0761, 0.3758], ["C", "1a", -0.0019, 0.7512, 0.6486], ["C", "1a", 0.0433, 0.9813, 0.1127], ["C", "1a", 0.0937, 0.6499, 0.8142], ["C", "1a", 0.107, 0.37, 0.5181], ["C", "1a", 0.1618, 0.7355, 0.7333], ["C", "1a", 0.203, 0.1228, 0.4459], ["C", "1a", 0.2609, 0.2691, 0.5168], ["C", "1a", 0.3812, 0.1037, 0.7499], ["C", "1a", 0.3858, 0.424, 0.2727], ["C", "1a", 0.4442, 0.5777, 0.3254], ["C", "1a", 0.4605, 0.2446, 0.826], ["C", "1a", 0.5268, 0.3598, 0.1902], ["C", "1a", 0.5286, 0.0391, 0.6708], ["C", "1a", 0.588, 0.9084, 0.0067], ["C", "1a", 0.6314, 0.8894, 0.1203], ["C", "1a", 0.6485, 0.6613, 0.2966], ["C", "1a", 0.6876, 0.3227, 0.823], ["C", "1a", 0.6956, 0.5981, 0.7277], ["C", "1a", 0.7268, 0.4503, 0.1648], ["C", "1a", 0.7213, 0.8281, 0.3537], ["C", "1a", 0.7579, 0.1145, 0.6698], ["C", "1a", 0.7715, 0.963, 0.9461], ["C", "1a", 0.7637, 0.6814, 0.6459], ["C", "1a", 0.7742, 0.4827, 0.897], ["C", "1a", 0.8366, 0.255, 0.7458], ["C", "1a", 0.8375, 0.1787, 0.377], ["C", "1a", 0.8603, 0.9252, 0.1741], ["C", "1a", 0.8598, 0.5814, 0.8128], ["C", "1a", 0.8858, 0.3864, 0.0768], ["C", "1a", 0.895, 0.3245, 0.4477], ["C", "1a", 0.9231, 0.9151, 0.2999], ["C", "1a", 0.967, 0.4849, 0.9921], ["H", "1a", 0.043, 0.3711, 0.125], ["H", "1a", 0.0291, 0.6023, 0.0412], ["H", "1a", 0.0528, 0.8159, 0.5843], ["H", "1a", 0.0602, 0.7386, 0.2593], ["H", "1a", 0.1182, 0.4467, 0.9502], ["H", "1a", 0.1446, 0.0446, 0.9542], ["H", "1a", 0.1503, 0.4837, 0.5736], ["H", "1a", 0.2209, 0.0106, 0.1552], ["H", "1a", 0.2267, 0.6358, 0.8769], ["H", "1a", 0.2024, 0.0457, 0.7515], ["H", "1a", 0.2305, 0.3556, 0.2951], ["H", "1a", 0.3227, 0.0442, 0.4453], ["H", "1a", 0.345, 0.7884, 0.7366], ["H", "1a", 0.3334, 0.6325, 0.3873], ["H", "1a", 0.345, 0.2955, 0.8868], ["H", "1a", 0.427, 0.3027, 0.5709], ["H", "1a", 0.4091, 0.8799, 0.966], ["H", "1a", 0.4652, 0.931, 0.6094], ["H", "1a", 0.4835, 0.2411, 0.1448], ["H", "1a", 0.4846, 0.8475, 0.1661], ["H", "1a", 0.5133, 0.5438, 0.7259], ["H", "1a", 0.5656, 0.8814, 0.3553], ["H", "1a", 0.6296, 0.6351, 0.9981], ["H", "1a", 0.634, 0.6903, 0.5791], ["H", "1a", 0.6725, 0.1447, 0.3219], ["H", "1a", 0.737, 0.9776, 0.858], ["H", "1a", 0.782, 0.8404, 0.4459], ["H", "1a", 0.7993, 0.2732, 0.0284], ["H", "1a", 0.7742, 0.4029, 0.4477], ["H", "1a", 0.8751, 0.0666, 0.6082], ["H", "1a", 1.0134, 0.3148, 0.7416], ["O", "1a", 0.1236, 0.8434, 0.3026], ["O", "1a", 0.575, 0.5333, 0.9508], ["N", "1a", 0.7878, 0.5971, 0.2197]], "relaxed_in": "r²SCAN+rVV10", "starting_structure": "a measured one from the Crystallography Open Database"}, "values": {"mean_charges_e": {"C": 0.03, "H": 0.08, "O": -1.15, "N": -1.34}, "charges_of_unlike_sites_e": {"C1": -0.04, "C2": -0.05, "C3": -0.05, "C4": -0.05, "C5": -0.05, "C6": -0.05, "C7": -0.05, "C8": -0.05, "C9": -0.05, "C10": -0.04, "C11": -0.05, "C12": -0.04, "C13": -0.04, "C14": -0.03, "C15": -0.05, "C16": -0.06, "C17": -0.08, "C18": 0.55, "C19": -0.04, "C20": -0.04, "C21": 0.57, "C22": -0.01, "C23": -0.04, "C24": -0.04, "C25": -0.04, "C26": 0.54, "C27": -0.05, "C28": -0.05, "C29": -0.03, "C30": -0.03, "C31": 0.02, "C32": -0.04, "C33": 0.56, "C34": 0.01, "H1": 0.04, "H2": 0.02, "H3": 0.04, "H4": 0.6, "H5": 0.03, "H6": 0.04, "H7": 0.05, "H8": 0.05, "H9": 0.07, "H10": 0.05, "H11": 0.08, "H12": 0.07, "H13": 0.05, "H14": 0.06, "H15": 0.06, "H16": 0.06, "H17": 0.05, "H18": 0.03, "H19": 0.05, "H20": 0.06, "H21": 0.06, "H22": 0.05, "H23": 0.58, "H24": 0.03, "H25": 0.05, "H26": 0.07, "H27": 0.02, "H28": 0.03, "H29": 0.05, "H30": 0.05, "H31": 0.06}, "mean_basin_volumes_Å3": {"C": 10.3, "H": 6.3, "O": 15.7, "N": 14.7}}, "ground_state": {"method": "r²SCAN+rVV10", "program": "our DFT code", "energy_above_hull_meV_per_atom": 160, "magnetic_order": "none"}, "run_times": {"this_property": ["Our DFT code, r²SCAN+rVV10 single point with Bader charges (68 atoms, 72 k-points): 55 s on 16 vCPUs (AMD EPYC)."]}}